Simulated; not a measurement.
{"formula": "Li3Rh2Al4", "space_group": "P-3m1", "property": "plasma frequency and Fermi velocity", "method": {"name": "r²SCAN", "program": "The DFT code and BoltzTraP2 26.3.1", "known_error": "In our tests on 28 metals, its plasma frequencies missed the measured ones by 13% in the median and were mostly too high, most of all in the magnets Fe and FeSn, at 1.7 and 2.6 times the measured."}, "notes": ["BoltzTraP2 interpolated the bands from 564 irreducible k-points. The sums over the Fermi surface are at 300 K, without spin–orbit coupling. The plasma frequency is Drude's, unscreened. All electrons are taken to have one mean free path λ, which isn't calculated. Correlations that make electrons heavier are left out."], "values": {"plasma_frequency_eV": 6.44, "rms_fermi_velocity_1e5_m_per_s": 7.7, "resistivity_times_mean_free_path_1e-16_ohm_m2": 9.56, "lowest_plasma_frequency_eV": 5.6, "highest_plasma_frequency_eV": 6.83, "resistivity_times_mean_free_path_along_best_axis_1e-16_ohm_m2": 8.57, "resistivity_times_mean_free_path_along_worst_axis_1e-16_ohm_m2": 12.4}, "structure": {"cell": {"a": 4.231, "c": 7.977}, "sites": [["Li", "1a", 0, 0, 0], ["Li", "2d", "1/3", "2/3", 0.4531], ["Rh", "2d", "1/3", "2/3", 0.7907], ["Al", "2c", 0, 0, 0.3188], ["Al", "2d", "1/3", "2/3", 0.1134]], "relaxed_in": "r²SCAN", "starting_structure": "a calculated one from the Alexandria database"}, "ground_state": {"method": "r²SCAN", "program": "dft", "energy_above_hull_meV_per_atom": 16, "magnetic_order": "none"}, "notes_on_the_results": {"notes": ["The plasma frequency is 6.83 eV in the ab plane and 5.60 along c, with a root mean square of 6.44. On their own k-mesh, these sums have 0.37 states per eV and atom at the Fermi level.", "The resistivity times λ is 8.57 × 10⁻¹⁶ Ω m² in the ab plane and 12.4 along c, with a harmonic mean of 9.56."]}, "run_times": {"this_property": ["r²SCAN single point with band energies (9 atoms, 405 k-points, bands at 84 k-points): 7 s on 4 vCPUs (AMD EPYC).", "r²SCAN single point with band energies, 4 runs (9 atoms, 405 k-points): from 5 s (bands at 202 k-points) to 9 s (bands at 564 k-points) on 16 vCPUs (Intel Xeon), summing to 28 s.", "BoltzTraP2, band interpolation and Boltzmann transport, 3 runs (9 atoms, 6 bands): from 16 s (202 irreducible k-points) to 19 s (564 irreducible k-points) on 4 vCPUs (AMD EPYC), summing to 52 s.", "Together these used 11 vCPU-minutes."]}}